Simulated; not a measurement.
{"formula": "K6CdO4", "space_group": "P6_3mc", "property": "large polarons", "method": {"name": "r²SCAN, by Fröhlich's model and Feynman's solution of it, from the band masses, the Born charges and the vibrations at Γ", "program": "dft", "known_error": "In our tests on six simple semiconductors and halides, the electrons' coupling lay within 20% of the value that follows from measurements in five (listed by Devreese, arXiv:cond-mat/0004497) and was half of it in CuCl (whose measured phonon we took from memory), and holes, edges of d or f bands and compounds of Pb, Bi or Po weren't tested."}, "notes": ["Masses are in electron masses, at the polar phonons' energy from each band edge, and α is the Fröhlich coupling. The model leaves out short-range forces, which can trap a carrier whatever its α.", "Here k is in the reciprocal vectors of the cell that is given.", "The remaining notes are on the crystal's structure and ground state.", "The gap of an oxide of Zn, Cd, In or tetravalent Sn in r²SCAN is often half the real one."], "values": {"electron_frohlich_coupling": 2.44, "electron_polaron_binding_meV": 111, "electron_polaron_mass_m_e": 0.7, "hole_frohlich_coupling": null, "hole_polaron_binding_meV": null, "hole_polaron_mass_m_e": null, "mean_longitudinal_polar_phonon_meV": 44}, "structure": {"cell": {"a": 8.659, "c": 6.617}, "sites": [["K", "6c", 0.1439, 0.8561, 0], ["K", "6c", 0.4634, 0.5366, 0.3311], ["Cd", "2b", "1/3", "2/3", 0.7214], ["O", "2b", "1/3", "2/3", 0.0544], ["O", "6c", 0.192, 0.808, 0.61]], "relaxed_in": "r²SCAN", "starting_structure": "a calculated one from the Materials Project"}, "ground_state": {"method": "r²SCAN", "program": "dft", "energy_above_hull_meV_per_atom": 0, "magnetic_order": "none"}, "notes_on_the_results": {"notes": ["ε∞ is 3.15 and ε₀ is 9.22, and 1/ε∞ − 1/ε₀, as a mean over directions, is 0.209. The longitudinal polar modes that screen most lie between 35 and 55 meV.", "Electrons, at Γ: the conductivity mass is 0.43, and α uses ⟨√m⟩² = 0.43. Summed over the polar modes, α is 2.44, and with a mean phonon of 44 meV the length √(ħ/2mω) is 14.1 Å. The polaron is bound by 111 meV, and its mass is 0.70.", "Holes, at a point near k = (0.13, 0.07, 0): their bands are flat in some direction, so they have no mass, and the model doesn't apply."]}, "run_times": {"this_property": ["r²SCAN DFPT Γ-point phonons, permittivity and Born charges with their ground state (22 atoms, 4×4×4 k-mesh, further k-points of its own for the field's response): 1.9 min on 16 vCPUs (Intel Xeon).", "r²SCAN single point with band energies, 4 runs (22 atoms, 36 k-points): from 17 s (bands at 30 k-points) to 54 s (bands at 197 k-points) on 16 vCPUs (Intel Xeon), summing to 1.9 min.", "r²SCAN single point with band energies (22 atoms, 36 k-points, bands at 1 k-point): 21 s on 4 vCPUs (Intel Xeon).", "Together these used 62 vCPU-minutes."]}}